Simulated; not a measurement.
{"formula": "AgGaMo2O8", "space_group": "P-3m1", "property": "dielectric response", "method": {"name": "r²SCAN perturbation theory, at 0 K", "program": "dft"}, "notes": ["The indices and the reflectance, at normal incidence, hold well below the gap and above the vibrations, and the polarisability is by Clausius and Mossotti's relation. A single permittivity is a mean over directions, and the single index and the reflectance follow from the mean electronic permittivity. The principal indices are listed lowest first, and the birefringence is their spread.", "Tensors have x along a and y in the plane of a and b, and a Born tensor is that of the atom at its site's listed position, with a row for each direction of the field. An element's sites are numbered in the structure's order.", "The listed frequencies are harmonic, at Γ and transverse, with each degenerate set given once, and a negative one is imaginary. Stability away from Γ wasn't calculated.", "The remaining notes are on the crystal's structure and ground state.", "r²SCAN puts Cu's and Ag's filled d levels too high, so such a compound's gap is typically 0.8 to 1.5 eV too narrow, and can close."], "structure": {"cell": {"a": 5.637, "c": 6.365}, "sites": [["Ag", "1a", 0, 0, 0], ["Ga", "1b", 0, 0, 0.5], ["Mo", "2d", "1/3", "2/3", 0.2273], ["O", "2d", "1/3", "2/3", 0.9581], ["O", "6i", 0.1598, 0.8402, 0.3153]], "relaxed_in": "r²SCAN", "starting_structure": "a calculated one from the Alexandria database"}, "values": {"static_permittivity": null, "electronic_permittivity": 3.62, "ionic_permittivity": null, "refractive_index": 1.9, "principal_refractive_indices": [1.819, 1.945, 1.945], "birefringence": 0.125, "reflectance_below_the_gap": 0.097, "electronic_polarisability_Å3_per_formula_unit": 19.5, "static_permittivity_tensor": null, "electronic_permittivity_tensor": [[3.78, 0, 0], [0, 3.78, 0], [0, 0, 3.31]], "born_charges_e": [{"site": "Ag", "mean": 1.43, "tensor": [[1.52, 0, 0], [0, 1.52, 0], [0, 0, 1.23]]}, {"site": "Ga", "mean": 4.78, "tensor": [[4.91, 0, 0], [0, 4.91, 0], [0, 0, 4.52]]}, {"site": "Mo", "mean": 4.07, "tensor": [[4.44, 0, 0], [0, 4.44, 0], [0, 0, 3.31]]}, {"site": "O1", "mean": -1.17, "tensor": [[-0.68, 0, 0], [0, -0.68, 0], [0, 0, -2.13]]}, {"site": "O2", "mean": -2.0, "tensor": [[-3.04, 1.23, 0.83], [1.23, -1.61, -0.48], [0.72, -0.42, -1.35]]}], "infrared_active_frequencies_cm-1": [60, 124, 126, 227, 259, 308, 345, 356, 827, 904, 978], "permittivity_that_each_adds": null, "other_optical_frequencies_cm-1": [-57, 67, 141, 156, 169, 338, 346, 374, 761, 941, 990], "highest_polar_longitudinal_frequency_cm-1": 978}, "ground_state": {"method": "r²SCAN", "program": "dft", "energy_above_hull_meV_per_atom": 26, "magnetic_order": "none"}, "notes_on_the_results": {"notes": ["The static permittivity is too unsure to count as a result. A vibration at Γ is imaginary, at 57i cm⁻¹, so in r²SCAN the crystal would distort, unless zero-point motion or heat holds it. The ions' response holds only at a minimum. Moving the atoms along the vibration at 57i cm⁻¹ would lower the space group to C2/m, or further, depending on how its components are combined. As calculated, the static permittivity would be 10.4 in the plane of a and b and 5.90 along c, with a mean of 8.92.", "The lowest optical vibration's kinetic energy is 86% O and 14% Mo, and the highest one's 100% O.", "By site, the lowest vibration's kinetic energy is 77% O2 and 14% Mo.", "The structure's symmetry forbids piezoelectricity."], "on_the_method": {"known_error": "In our tests against measurements, in r²SCAN, electronic permittivities under 5, in transition metals' compounds, were typically 10% off (4 crystals)."}}, "run_times": {"this_property": ["r²SCAN DFPT Γ-point phonons, permittivity and Born charges with their ground state (12 atoms, 4×4×4 k-mesh, further k-points of its own for the field's response): 32 s on 16 vCPUs (Intel Xeon)."]}}